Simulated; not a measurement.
{"formula": "Mn3ZnC", "space_group": "Pm-3m", "property": "relaxed structure and formation energy", "method": {"name": "r²SCAN", "program": "dft", "known_error": "On magnetic metals in our tests, it missed measured formation enthalpies by 0.08 eV per atom and volumes by 2% on average."}, "notes": ["A learned potential took the relaxation's first steps, and DFT finished it. No distortion of lower symmetry was looked for, except any that an order of spins or orbitals brings, so the crystal may be unstable against one.", "The hull is built from a list of measured and predicted phases of these elements, in the same method. Most of those were relaxed by a learned potential and then loosely by DFT, which in a few left the potential's cell as it was.", "In our tests the cohesive energies of 22 transition metals missed by 0.4 eV per atom on average, and a compound carries its elements' errors in proportion.", "The states at the Fermi level are averaged over about 0.1 eV.", "Our list of phases has no other structure of this formula, so none was compared.", "A non-collinear magnetic order, of which none was calculated, may be lower.", "r²SCAN can give a metal moments that are too large, or that the real one lacks, and can choose the wrong order.", "r²SCAN's large moments on Mn made several metals' volumes over 5% too large in our tests."], "caution": "Some of these results are doubtful; see the notes after them.", "values": {"formation_energy_eV_per_atom": -0.117, "energy_above_hull_meV_per_atom": 0, "cohesive_energy_eV_per_atom": 3.87, "band_gap_eV": 0.0, "states_at_fermi_level_per_eV_per_atom": 0.38, "unenhanced_sommerfeld_coefficient_mJ_per_K2_per_mol_of_atoms": 0.89, "density_g_per_cm3": 6.43, "volume_Å3_per_atom": 12.52, "magnetic_order": "ferromagnetic", "kind_of_order_is_decided_in_this_method": false, "net_moment_μB_per_formula_unit": 9.9, "dimensions_of_bonding": 3, "is_polar": false, "nearest_neighbours_Å": {"Mn–C": 1.99, "Mn–Zn": 2.81}, "neighbours": {"Mn": "2 C at 1.99 Å (180° apart), 8 Mn at 2.81 Å and 4 Zn at 2.81 Å", "Zn": "12 Mn at 2.81 Å [cuboctahedron]", "C": "6 Mn at 1.99 Å [CMn₆ octahedron]"}, "shortest_distances_of_other_pairs_Å": {"Zn–Zn": 3.97}, "lowest_mixture_of_other_formulas": [{"formula": "Mn2C", "space_group": "Pnnm", "share_of_atoms": 0.6, "formation_energy_eV_per_atom": -0.077, "structure_is_by_analogy": true}, {"formula": "MnZn", "space_group": "Pm-3m", "share_of_atoms": 0.4, "formation_energy_eV_per_atom": -0.111, "structure_is_from": "the Materials Project"}], "energy_above_that_mixture_meV_per_atom": -26}, "measured": ["The measured Curie temperature is about 380 K, with a further magnetic transition at 233 K (quoted by Gangwar et al., Scientific Reports, 2025).", "Measured: saturation moment per atom 0.942 μB (cubic perovskite, ferromagnetic cubic phase, extrapolated from 231 K).", "Measured: saturation moment per atom 0.948 μB (perovskite, ferromagnetic, per Mn atom).", "Measured: saturation moment per atom 0.6 μB (perovskite)."], "structure": {"cell": {"a": 3.97}, "sites": [["Mn", "3c", 0, 0.5, 0.5], ["Zn", "1a", 0, 0, 0], ["C", "1b", 0.5, 0.5, 0.5]], "relaxed_in": "r²SCAN", "before_relaxation": {"source": "a calculated one from the Materials Project", "space_group": "Pm-3m", "cell": {"a": 3.876}, "sites": [["Mn", "3c", 0, 0.5, 0.5], ["Zn", "1a", 0, 0, 0], ["C", "1b", 0.5, 0.5, 0.5]]}}, "notes_on_the_results": {"notes": ["The formation energy is relative to antiferromagnetic δ-Mn (lower in r²SCAN than its usual form), hcp Zn and graphite.", "The relaxed crystal is itself among the listed phases, one from the Materials Project, and the Materials Project or the COD lists a sample in its space group.", "The magnetic order is undecided, since the lowest states are too close to rank with confidence."]}, "run_times": {"relaxation_and_ground_state": ["r²SCAN single point, 10 runs (spin-polarised): from 3 s (5 atoms, 256 k-points) to 29 s (5 atoms, 2,048 k-points) on 4 vCPUs, summing to 2.6 min.", "r²SCAN single point, 3 runs (spin-polarised): from 8 s (20 atoms, 256 k-points, light settings) to 36 s (20 atoms, 512 k-points) on 16 vCPUs (AMD EPYC), summing to 62 s.", "r²SCAN relaxation (5 atoms, 686 k-points, spin-polarised, 7 steps): 1.7 min on 4 vCPUs (Intel Xeon).", "r²SCAN relaxation, 2 runs (spin-polarised, 6 steps): 34 s (10 atoms, 294 k-points) and 72 s (20 atoms, 200 k-points) on 16 vCPUs (AMD EPYC).", "r²SCAN single point with band energies (5 atoms, 2,048 k-points, bands at 140 k-points, spin-polarised): 40 s on 4 vCPUs (Intel Xeon).", "Together these used 65 vCPU-minutes."]}}